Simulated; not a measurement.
{"formula": "CuZrNS", "space_group": "R-3m", "property": "elastic stiffness", "method": {"name": "r²SCAN, from the stresses under strains of about 1% with the atoms relaxed, at 0 K", "program": "dft", "known_error": "In our tests of r²SCAN on semiconductors and insulators without moments, the bulk modulus was typically 6% from the measured one (167 crystals), and the shear modulus 4%, mostly too high (57)."}, "notes": ["The constants are the independent ones, in Voigt's notation, with x along a and y in the plane of a and b.", "The first three moduli are a polycrystal's, as Hill's means of Reuss's and Voigt's bounds, and they give the sound speeds and the Debye temperature. The hydrostatic bulk modulus is a single crystal's, in the limit of zero pressure. The minimum conductivity is Cahill's estimate of what vibrations alone would carry in the same solid fully disordered, at high temperature, and isn't the crystal's.", "An elastically stable crystal can still have unstable vibrations.", "The remaining notes are on the crystal's structure and ground state.", "r²SCAN puts Cu's and Ag's filled d levels too high, so such a compound's gap is typically 0.6 to 1.1 eV too narrow, and can close."], "structure": {"cell": {"a": 3.666, "c": 29.365}, "sites": [["Cu", "6c", 0, 0, 0.1913], ["Zr", "6c", 0, 0, 0.3773], ["N", "6c", 0, 0, 0.304], ["S", "6c", 0, 0, 0.1091]], "relaxed_in": "r²SCAN", "starting_structure": "a calculated one from the Alexandria database"}, "values": {"bulk_modulus_GPa": 147, "shear_modulus_GPa": 60.9, "young_modulus_GPa": 160, "poisson_ratio": 0.32, "elastically_stable": true, "elastic_constants_GPa": {"C11": 231, "C12": 130, "C13": 93.2, "C33": 227, "C44": 67.6, "C14": -8.3}, "density_g_per_cm3": 5.85, "hydrostatic_bulk_modulus_GPa": 146, "bulk_modulus_bounds_GPa": [146, 147], "shear_modulus_bounds_GPa": [59.5, 62.2], "universal_anisotropy_index": 0.23, "bulk_over_shear_modulus": 2.41, "young_moduli_along_x_y_z_GPa": [148, 148, 179], "linear_compressibilities_along_x_y_z_per_TPa": [2.07, 2.07, 2.7], "longitudinal_sound_speed_km_per_s": 6.24, "transverse_sound_speed_km_per_s": 3.22, "mean_sound_speed_km_per_s": 3.61, "debye_temperature_K": 443, "minimum_lattice_thermal_conductivity_W_per_m_K": 1.2}, "ground_state": {"method": "r²SCAN", "program": "dft", "energy_above_hull_meV_per_atom": 43, "magnetic_order": "none"}, "run_times": {"this_property": ["r²SCAN relaxation in a fixed cell for the elastic constants, 5 runs (8 atoms, 578 k-points, 4 steps): 19 to 56 s each on 16 vCPUs (Intel Xeon), summing to 2.8 min."]}}